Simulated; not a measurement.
{"formula": "Cs2NpF6", "space_group": "P-3m1", "property": "refractive index and optical absorption", "method": {"name": "r²SCAN by independent particles, moved to HSE06's gap, without excitons, local fields, phonons or spin–orbit coupling", "program": "dft", "known_error": "We have no test on magnets, and in our tests on 54 other crystals with direct gaps over 1.2 eV, it missed the refractive index measured below the gap by 3% on average."}, "notes": ["Spin–orbit coupling, which is left out, splits a partly filled f shell, and may change the gap and this spectrum markedly.", "The onsets share the error of HSE06's gap. We have no test on such magnets, and in our tests on four magnetic dioxides of actinides HSE06 missed the measured gap by 0.3 eV on average.", "The remaining notes are on the crystal's structure and ground state.", "A partly filled 5f shell has several states in r²SCAN, and a calculation can end in one that is up to 0.1 eV per atom above the lowest, with another gap and another ranking of the magnetic orders.", "The ground state's moments on neptunium are the spins alone, without the orbital moments that spin–orbit coupling brings. The real moments on neptunium, and their order, may be quite different, or they may vanish.", "r²SCAN puts the filled 5f levels of neptunium too high and the empty ones too low, so the real gap may be much wider than r²SCAN's, as it was by 1.5 to 2 eV in our tests of three dioxides.", "r²SCAN can choose the wrong magnetic order, or give one to a crystal that really has none."], "caution": "Some of these results are doubtful; see the notes after them.", "values": {"refractive_index_at_long_wavelengths": 1.52, "electronic_permittivity": 2.3, "refractive_index_at_589_nm": 1.53, "refractive_index_at_589_nm_by_polarisation": {"across c": 1.53, "along c": 1.51}, "birefringence_at_long_wavelengths": 0.021, "birefringence_at_589_nm": 0.022, "abbe_number": 82, "onset_of_direct_absorption_at_1_per_μm_eV": 7.55, "onset_above_band_gap_eV": 3.38, "onset_of_direct_absorption_at_10_per_μm_eV": 7.96, "direct_absorption_at_589_nm_per_μm": 0, "efficiency_of_an_ideal_solar_cell_0.5_μm_thick_by_direct_absorption_percent": 0.0}, "structure": {"cell": {"a": 6.619, "c": 4.943}, "sites": [["Cs", "2d", "1/3", "2/3", 0.2966], ["Np", "1a", 0, 0, 0], ["F", "6i", 0.1604, 0.8396, 0.7666]], "relaxed_in": "r²SCAN", "starting_structure": "a calculated one, made by putting other elements into a structure from the Materials Project or the Crystallography Open Database and relaxing it with the learned potential PET-OMat"}, "ground_state": {"method": "r²SCAN", "program": "dft", "energy_above_hull_meV_per_atom": 0, "magnetic_order": "antiferromagnetic"}, "notes_on_the_results": {"notes": ["Every transition is moved up by 2.17 eV, which makes the least direct gap 4.17 eV, as in HSE06. That is also its band gap, to within 0.02 eV.", "The transition across r²SCAN's least direct gap is forbidden or nearly so: its Kane energy 2|p|²/m is under 0.01 eV. No transition at that point up to 3.0 eV higher has a mean Kane energy of 1 eV.", "Direct absorption that is under 1 per μm, but can still matter in a thick piece, begins at the least direct gap of 4.17 eV.", "Some polarisation reaches 1 per μm at 7.49 eV, and at 7.79 eV all of them do, a spread of 0.30 eV. By axis, it is first reached at 7.49 eV across c and 7.79 eV along c.", "Up to 11 eV, the mean ε₂, smoothed by 0.1 eV, has peaks of 1.3 at 8.2 eV, 1.4 at 9.2 eV, 1.7 at 9.6 eV and 1.0 at 10.7 eV.", "The shift exceeds the gap that it corrects, so the strength of the absorption near the edge is uncertain. Where that absorption is strong, the index is uncertain too, even at long wavelengths. In a magnet one shift for all transitions is crude, and those within an ion's own shell, which colour many such crystals, are missing. Its magnetic order, with its orbitals, has less symmetry than the given structure, and so adds to any difference between polarisations. Domains, or warmth, would average that part out. With Np, spin–orbit coupling could lower the edge by anything from almost nothing to about 1.2 eV, and no value from this spectrum is corrected for that. If p, d or f levels of Np form a band edge, spin–orbit coupling mixes them, which can brighten a weak or forbidden transition, though not one that parity forbids, and can shrink the spread between polarisations. r²SCAN misplaces the f levels of Np, so the transitions from or to them are unreliable."]}, "run_times": {"this_property": ["HSE06 single point with band energies, 2 runs (18 atoms, 24 k-points, bands at 5 k-points, spin-polarised): 6.7 to 30 min each on 16 vCPUs (Intel Xeon).", "PBEsol+U single point, 2 runs (18 atoms, 12 k-points, spin-polarised): 14 s to 2.6 min each on 4 vCPUs (Intel Xeon).", "PBEsol+U search for the lowest filling of the orbitals (18 atoms, 12 k-points, spin-polarised, light settings): 3.3 min on 4 vCPUs (Intel Xeon).", "r²SCAN single point with independent-particle optics, 2 runs (18 atoms, 120 k-points, spin-polarised): 1.8 min (1 k-point for the optics, 54 empty bands) and 35 min (96 empty bands, k·p interpolation between the k-points) on 16 vCPUs (Intel Xeon).", "Together these used 20 vCPU-hours."]}}